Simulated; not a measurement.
{"formula": "AuSn", "space_group": "P6_3/mmc", "property": "optical response and colour of a metal", "method": {"name": "r²SCAN", "program": "dft", "known_error": "In our tests on 21 metals, its reflectance near 633 nm missed the measured one by 4 percentage points in the median, but by 19 to 28 in copper, TiN and AuAl₂, and in an earlier test by 38 in VN."}, "notes": ["The spectrum is that of independent particles, without local fields or spin–orbit coupling. The free electrons' damping isn't calculated, but taken as 0.1 eV. The transitions between bands are smeared by 0.1 eV, and their lifetimes, which would smooth peaks and dips, are left out.", "A reflectance is a flat surface's at normal incidence, and the colour is that of its mirror reflection in daylight. They and ε are means over polarisations. The film is free-standing and has that mean ε, and the sunlight is AM1.5G. The sphere is far smaller than the wavelength, and a value for a range is a mean over photon energy.", "r²SCAN puts the filled d bands of Au too high, so any transitions from them begin too low, in a true metal by some tenths of an eV.", "The lowest plasmon is taken as the first energy at which ε₁ rises through zero with an ε₂ under 2, or under 5 if that zero is sharp. The strongest peak of energy loss can lie far higher. Over 8 eV ε₁ often grazes zero, so the plasmon can be many eV wide, and another zero could have counted. Its energy hasn't been tested against measurement."], "values": {"unscreened_plasma_energy_of_free_electrons_eV": 7.45, "least_unscreened_plasma_energy_over_polarisations_eV": 7.0, "polarisation_of_plasmon_and_onset": "none, as they are those of the mean ε", "lowest_plasmon_eV": 11.95, "interband_onset_eV": null, "reflectance_percent": {"450 nm": 73, "550 nm": 80, "633 nm": 81, "650 nm": 81}, "permittivity_at_633_nm": {"ε1": -30, "ε2": 24}, "interband_ε2": {"0.5 eV": 19, "0.75 eV": 33, "1 eV": 43, "1.25 eV": 54, "1.5 eV": 49, "2 eV": 21, "3 eV": 8.1, "5 eV": 3.5}, "plasmonic_quality_−ε1/ε2_at_633_nm": 1.3, "colour_CIELAB": {"L*": 91, "a*": 0, "b*": 4, "C*": 4}, "sunlight_absorbed_by_an_opaque_piece_percent": 23, "daylight_through_a_10_nm_film_percent": 18, "width_of_hyperbolic_range_eV": 0.0, "absorption_of_a_small_sphere_in_water_um2_per_um3": {"400 to 700 nm": 11, "700 to 1350 nm": 2.5}, "mean_interband_ε2_from_800_to_2500_nm": 42}, "structure": {"cell": {"a": 4.355, "c": 5.602}, "sites": [["Au", "2a", 0, 0, 0], ["Sn", "2c", "1/3", "2/3", 0.25]], "relaxed_in": "r²SCAN", "starting_structure": "a measured one from the Crystallography Open Database"}, "ground_state": {"method": "r²SCAN", "program": "dft", "energy_above_hull_meV_per_atom": 0, "magnetic_order": "none"}, "notes_on_the_results": {"notes": ["The free electrons' plasma energy is 7.45 eV (7.7 across c and 7.0 along c). With the transitions between bands, the lowest plasmon lies at 11.95 eV, where the mean ε₁ rises through zero and ε₂, with the free electrons' part, is 1.2.", "Up to 8 eV, the mean ε₂ of the transitions between bands has local peaks of 54 at 1.3 eV and 4.9 at 5.7 eV. It is already over 1 at 0.3 eV, the lowest energy that is looked at, so no onset is given. A clear window, in which it stays under 1 just above the plasmon, is looked for only where the plasmon lies under 5 eV.", "Between 0.5 and 5 eV, a small sphere of it in water absorbs with its most prominent peak at 4.80 eV, where its cross-section for each volume is 144 μm² per μm³ and ε is −3.0 + 3.0i for the polarisation that absorbs most. The sphere's plasmon needs ε₁ near −3.5 and a small ε₂."]}, "run_times": {"this_property": ["r²SCAN single point with independent-particle optics (4 atoms, 800 k-points, 27 empty bands): 2.2 min on 4 vCPUs (AMD EPYC)."]}}